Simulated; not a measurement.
{"formula": "Bi4Si3O12", "space_group": "I-43d", "property": "the elastic constants, and the bulk, shear and Young's moduli", "method": {"name": "small strains, starting from the crystal as relaxed in PBE", "program": "our DFT code", "run_in": "PBE", "as_run": ["Our DFT code strained the relaxed crystal, in PBE."], "in_general": "The cell is strained slightly along each independent direction, its atoms are relaxed, and the elastic constants are read from the stresses, in the ground state's own method and magnetic order. The moduli are Hill's means for a dense polycrystal at 0 K. They say how a perfect crystal gives at first, and nothing of when it yields or breaks. Our DFT code, VASP or ABINIT gives the forces and stresses, and our own scripts fit the constants to them. Outside our DFT code they also relax the atoms, and they correct VASP's stress for its cutoff."}, "notes": ["Our DFT code strained the relaxed crystal, in PBE."], "structure": {"cell": {"a": 10.457}, "sites": [["Bi", "16c", 0.0858, 0.0858, 0.0858], ["Si", "12a", 0.375, 0, 0.25], ["O", "48e", 0.0394, 0.1181, 0.6905]], "relaxed_in": "PBE", "starting_structure": "a measured one from the Crystallography Open Database"}, "values": {"bulk_modulus_in_GPa": 53, "shear_modulus_in_GPa": 48, "Young's_modulus_in_GPa": 112}, "notes_on_the_results": {"notes": ["Elastic constants in GPa (atoms relaxed under strains of about 1%): C₁₁ = 121, C₁₂ = 19.7, C₄₄ = 47.0.", "A polycrystal, by Hill's mean: bulk modulus 53.5 GPa, shear modulus 48.5 GPa, Young's modulus 112 GPa, Poisson's ratio 0.15."]}, "run_times": {"this_calculation": ["Our DFT code, PBE relaxation in a fixed cell for the elastic constants, 3 runs (38 atoms, 32 k-points): from 5 s (1 step) to 91 s (7 steps) on 16 vCPUs, summing to 2.2 min."]}}